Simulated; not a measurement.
{"material": "Ag(001) on SnO₂(100) (rutile structure)", "family": "metal films on oxides and halides", "design": {"metal": "Ag(001)", "substrate": "SnO2(100)"}, "interface": "Ag(001) on SnO₂(100) (rutile structure)", "metal_structure": "fcc", "model": "A clean film on a clean face, at 0 K. It is strained to a common cell with at least six of its atoms to a layer, and never to a smaller one or a multiple of that, even where the two lattices match, so it usually meets the face at many different sites. The work of adhesion is the work to part them, or twice the metal's surface energy if that is less. The contact angle follows from it by the Young–Dupré equation.", "method": "r²SCAN+rVV10 with PAW at 450 eV, in the DFT code. The learned potential PET-MAD searched for the face's reconstruction and the film's placing, and DFT relaxed the lowest that it found, with the ceramic's lower half held and the film's outer layers rigid. There is no dipole correction. Each material's crystal and surface energy, and an insulator's band edges, were calculated once beforehand, and aren't among this design's timed runs.", "check_against_measurements": {"summary": "The work of adhesion was compared with published wetting, mostly read at second hand (Harding 1970, Ogino 1973, Li 1992, Gladkikh 2015, and others). Nearly all is of liquid drops, whose works were divided by 0.78, the median ratio of the liquids' measured tensions to the calculated surface energies. On 46 pairs, changes were 0.73 J/m² off, against 0.84 for predicting none, but changes of substrate alone were no better than predicting none, and Fe, Co and Ni on silica came out about 1 J/m² too low. So the least change is supported only for a change of metal. A single contact angle, fitted to all pairs, does better, at 0.60. Pairs that reacted in the laboratory were left out, though some are allowed here, such as Ti on MgO. The angle was not scored, and the height and the barrier are unchecked. Three pairs that were found later, on Y₂O₃ and BaTiO₃, were missed by 0.4 to 0.6 J/m², and leave those figures nearly as they are. Only 16 of the listed crystals were compared, so the rest are unchecked, as are films of Sb, Bi and compounds.", "properties": {"work of adhesion": {"bar": "missed, with an error in a change of 0.73 J/m² where at most 0.45 was allowed, and 73% of signs right where 80% were needed", "least_change_taken_as_resolved": "0.8 J/m²"}}, "failed": {"a work of adhesion's change between two substrates": "an error in a change of 0.68 J/m², against a bar of 0.45 and 0.60 for predicting no change"}}, "warnings": ["A barrier below about 1 eV may be no barrier at all, since r²SCAN's Fermi level stops near its own conduction edge, which lies up to 0.8 eV below HSE06's."], "caution": "Some of these results are doubtful; see the notes after them.", "work_of_adhesion_J_per_m2": 0.99, "work_to_part_J_per_m2": 0.99, "work_to_part_before_sides_relax_J_per_m2": 1.08, "work_to_part_by_PET_MAD_J_per_m2": 0.65, "given_back_as_sides_relax_J_per_m2": {"film": 0.01, "ceramic": 0.08}, "contact_angle_degrees": 104, "metal_surface_energy_J_per_m2": 1.29, "ceramic_surface_energy_mean_of_both_faces_J_per_m2": 1.69, "first_layer_above_highest_ceramic_atom_angstrom": 1.97, "first_layer_to_nearest_ceramic_atom": {"Ag–O": {"least_angstrom": 2.26, "mean_angstrom": 2.61, "film_atoms": 11, "film_atoms_near_the_least": 7, "near_means_within_angstrom": 0.35}, "Ag–Sn": {"least_angstrom": 3.15, "mean_angstrom": 3.54, "film_atoms": 11, "film_atoms_near_the_least": 5, "near_means_within_angstrom": 0.35}}, "in_the_top_angstrom_of_a_cell_of_the_bare_face": "1 O", "area_angstrom2": 91.0, "film_principal_strains": [0.022, -0.0247], "angle_as_laid_between_film_shortest_in_plane_bond_and_face_shortest_repeat_degrees": 26.3, "k_mesh": [4, 2, 1], "electron_barrier_with_HSE06_edges_eV": -0.71, "ceramic_HSE06_gap_on_its_mesh_eV": 2.92, "barrier_range_over_the_middle_atoms_eV": 0.22, "barrier_definition": "The bulk's HSE06 conduction edge, lined up on the electrostatic potential at the slab's middle atoms, less the slab's r²SCAN+rVV10 Fermi level. The range is the span of those atoms' line-ups. That span is between single sites of a thin, relaxed slab, and isn't the mean's error. In 173 test designs the innermost atoms alone moved the mean by at most about 0.25 eV.", "bulk_HSE06_and_r2SCAN_edges_seconds_on_16_CPUs": 33, "structure_relaxed_by_PET_MAD": {"cell_angstrom": [[0.0, -6.395, 0.0], [14.238, -3.197, 0.0], [0.0, 0.0, 28.704]], "elements": ["O", "O", "O", "O", "O", "O", "Sn", "Sn", "Sn", "Sn", "Sn", "Sn", "O", "O", "O", "O", "O", "O", "O", "O", "O", "O", "O", "O", "Sn", "Sn", "Sn", "Sn", "Sn", "Sn", "O", "O", "O", "O", "O", "O", "O", "O", "O", "O", "O", "O", "Sn", "Sn", "Sn", "Sn", "Sn", "Sn", "O", "O", "O", "O", "O", "O", "O", "O", "O", "O", "O", "O", "Sn", "Sn", "Sn", "Sn", "Sn", "Sn", "O", "O", "O", "O", "O", "O", "Ag", "Ag", "Ag", "Ag", "Ag", "Ag", "Ag", "Ag", "Ag", "Ag", "Ag", "Ag", "Ag", "Ag", "Ag", "Ag", "Ag", "Ag", "Ag", "Ag", "Ag", "Ag", "Ag", "Ag", "Ag", "Ag", "Ag", "Ag", "Ag", "Ag", "Ag", "Ag", "Ag", "Ag", "Ag", "Ag", "Ag", "Ag", "Ag", "Ag", "Ag", "Ag", "Ag", "Ag"], "positions_angstrom": [[5.417, -4.796, 5.5], [0.672, -4.796, 5.5], [5.417, -1.598, 5.5], [0.672, -1.598, 5.5], [10.163, -4.796, 5.5], [10.163, -7.993, 5.5], [9.555, -6.394, 6.531], [4.809, -6.394, 6.531], [9.555, -3.197, 6.531], [4.809, -3.197, 6.531], [0.063, -3.197, 6.531], [0.063, -6.394, 6.531], [8.446, -4.796, 7.392], [3.701, -4.796, 7.392], [8.446, -7.993, 7.392], [3.701, -1.598, 7.392], [13.192, -4.796, 7.392], [13.192, -7.993, 7.392], [6.149, -6.395, 8.046], [1.403, -6.395, 8.046], [6.149, -3.197, 8.046], [1.403, -3.197, 8.046], [10.895, -6.395, 8.046], [10.895, -3.197, 8.046], [7.118, -4.796, 8.936], [2.372, -4.796, 8.936], [7.118, -1.599, 8.936], [2.372, -1.599, 8.936], [11.864, -4.796, 8.936], [11.864, -7.994, 8.936], [8.041, -6.395, 9.857], [3.295, -6.395, 9.857], [8.041, -3.197, 9.857], [3.295, -3.197, 9.857], [12.787, -6.395, 9.857], [12.787, -3.197, 9.857], [5.708, -4.8, 10.475], [0.957, -4.789, 10.477], [5.707, -1.606, 10.474], [0.958, -1.594, 10.477], [10.454, -4.791, 10.471], [10.451, -7.992, 10.466], [9.476, -6.396, 11.294], [4.737, -6.401, 11.304], [9.475, -3.196, 11.298], [4.732, -3.206, 11.309], [14.22, -6.387, 11.307], [14.22, -3.191, 11.306], [8.532, -4.802, 12.248], [3.779, -4.809, 12.26], [8.525, -7.998, 12.248], [3.786, -1.602, 12.254], [13.27, -4.784, 12.269], [13.276, -7.98, 12.271], [6.048, -6.422, 12.916], [1.312, -6.398, 12.896], [6.05, -3.227, 12.913], [1.286, -3.194, 12.924], [10.798, -6.373, 12.88], [10.777, -3.163, 12.908], [7.15, -4.839, 13.706], [2.381, -4.799, 13.708], [7.146, -8.042, 13.71], [2.398, -1.599, 13.701], [11.856, -4.75, 13.697], [11.872, -7.945, 13.71], [7.76, -6.451, 14.826], [2.914, -6.4, 14.892], [7.745, -3.262, 14.858], [3.044, -3.202, 14.785], [12.344, -6.324, 14.909], [12.45, -3.148, 14.838], [17.176, -12.847, 17.066], [15.867, -10.211, 17.01], [14.588, -14.029, 17.058], [21.017, -14.27, 17.037], [19.771, -11.683, 17.053], [18.491, -15.486, 16.964], [24.971, -15.766, 16.98], [23.608, -13.123, 16.94], [22.37, -16.87, 17.021], [27.587, -14.644, 17.002], [26.226, -18.422, 17.044], [16.538, -14.744, 19.076], [15.251, -12.116, 19.065], [13.942, -9.54, 19.062], [20.42, -16.175, 19.058], [19.111, -13.594, 19.066], [17.833, -10.952, 19.073], [24.3, -17.653, 19.03], [23.023, -15.014, 19.045], [21.721, -12.394, 19.066], [26.883, -16.504, 19.072], [25.583, -13.885, 19.047], [17.187, -12.853, 21.167], [15.892, -10.237, 21.167], [14.598, -14.016, 21.167], [21.07, -14.307, 21.167], [19.776, -11.691, 21.167], [18.481, -15.47, 21.167], [24.953, -15.76, 21.167], [23.659, -13.144, 21.167], [22.364, -16.923, 21.167], [27.542, -14.598, 21.167], [26.247, -18.376, 21.167], [16.54, -14.743, 23.204], [15.245, -12.127, 23.204], [13.951, -9.511, 23.204], [20.423, -16.196, 23.204], [19.128, -13.58, 23.204], [17.834, -10.964, 23.204], [24.306, -17.65, 23.204], [23.012, -15.034, 23.204], [21.717, -12.418, 23.204], [26.894, -16.487, 23.204], [25.6, -13.871, 23.204]]}, "structure_relaxed_by_DFT": {"cell_angstrom": [[0.0, -6.395, 0.0], [14.238, -3.197, 0.0], [0.0, 0.0, 28.704]], "elements": ["O", "O", "O", "O", "O", "O", "Sn", "Sn", "Sn", "Sn", "Sn", "Sn", "O", "O", "O", "O", "O", "O", "O", "O", "O", "O", "O", "O", "Sn", "Sn", "Sn", "Sn", "Sn", "Sn", "O", "O", "O", "O", "O", "O", "O", "O", "O", "O", "O", "O", "Sn", "Sn", "Sn", "Sn", "Sn", "Sn", "O", "O", "O", "O", "O", "O", "O", "O", "O", "O", "O", "O", "Sn", "Sn", "Sn", "Sn", "Sn", "Sn", "O", "O", "O", "O", "O", "O", "Ag", "Ag", "Ag", "Ag", "Ag", "Ag", "Ag", "Ag", "Ag", "Ag", "Ag", "Ag", "Ag", "Ag", "Ag", "Ag", "Ag", "Ag", "Ag", "Ag", "Ag", "Ag", "Ag", "Ag", "Ag", "Ag", "Ag", "Ag", "Ag", "Ag", "Ag", "Ag", "Ag", "Ag", "Ag", "Ag", "Ag", "Ag", "Ag", "Ag", "Ag", "Ag", "Ag", "Ag"], "positions_angstrom": [[5.417, -4.796, 5.5], [0.672, -4.796, 5.5], [5.417, -1.598, 5.5], [0.672, -1.598, 5.5], [10.163, -4.796, 5.5], [10.163, -7.993, 5.5], [9.555, -6.394, 6.531], [4.809, -6.394, 6.531], [9.555, -3.197, 6.531], [4.809, -3.197, 6.531], [0.063, -3.197, 6.531], [0.063, -6.394, 6.531], [8.446, -4.796, 7.392], [3.701, -4.796, 7.392], [8.446, -7.993, 7.392], [3.701, -1.598, 7.392], [13.192, -4.796, 7.392], [13.192, -7.993, 7.392], [6.149, -6.395, 8.046], [1.403, -6.395, 8.046], [6.149, -3.197, 8.046], [1.403, -3.197, 8.046], [10.895, -6.395, 8.046], [10.895, -3.197, 8.046], [7.118, -4.796, 8.936], [2.372, -4.796, 8.936], [7.118, -1.599, 8.936], [2.372, -1.599, 8.936], [11.864, -4.796, 8.936], [11.864, -7.994, 8.936], [8.041, -6.395, 9.857], [3.295, -6.395, 9.857], [8.041, -3.197, 9.857], [3.295, -3.197, 9.857], [12.787, -6.395, 9.857], [12.787, -3.197, 9.857], [5.693, -4.8, 10.432], [0.941, -4.79, 10.432], [5.692, -1.606, 10.431], [0.941, -1.596, 10.43], [10.435, -4.796, 10.428], [10.432, -7.998, 10.422], [9.48, -6.401, 11.315], [4.747, -6.4, 11.322], [9.478, -3.2, 11.317], [4.742, -3.204, 11.33], [14.227, -6.387, 11.321], [14.228, -3.192, 11.322], [8.511, -4.805, 12.215], [3.763, -4.807, 12.215], [8.504, -8.002, 12.209], [3.766, -1.598, 12.213], [13.253, -4.788, 12.226], [13.261, -7.982, 12.233], [6.053, -6.42, 12.924], [1.32, -6.394, 12.892], [6.071, -3.225, 12.912], [1.287, -3.188, 12.923], [10.813, -6.385, 12.875], [10.787, -3.172, 12.905], [7.168, -4.833, 13.731], [2.398, -4.788, 13.71], [7.164, -8.035, 13.729], [2.412, -1.593, 13.711], [11.867, -4.767, 13.7], [11.894, -7.966, 13.724], [7.928, -6.444, 14.74], [3.044, -6.379, 14.83], [7.904, -3.243, 14.796], [3.193, -3.192, 14.688], [12.46, -6.339, 14.867], [12.596, -3.182, 14.768], [17.181, -12.858, 16.931], [15.864, -10.213, 16.849], [14.604, -14.035, 16.844], [21.015, -14.269, 16.856], [19.784, -11.696, 16.835], [18.534, -15.514, 16.789], [24.949, -15.747, 16.82], [23.636, -13.135, 16.734], [22.375, -16.895, 16.881], [27.602, -14.645, 16.814], [26.219, -18.394, 16.903], [16.537, -14.753, 18.884], [15.242, -12.124, 18.868], [13.946, -9.533, 18.866], [20.414, -16.187, 18.861], [19.124, -13.594, 18.87], [17.84, -10.956, 18.885], [24.298, -17.654, 18.847], [23.017, -15.008, 18.86], [21.719, -12.404, 18.876], [26.891, -16.492, 18.88], [25.58, -13.883, 18.855], [17.182, -12.854, 20.929], [15.888, -10.238, 20.929], [14.593, -14.017, 20.929], [21.065, -14.307, 20.929], [19.771, -11.691, 20.929], [18.476, -15.47, 20.929], [24.948, -15.761, 20.929], [23.654, -13.145, 20.929], [22.359, -16.924, 20.929], [27.537, -14.598, 20.929], [26.242, -18.377, 20.929], [16.535, -14.744, 22.967], [15.24, -12.127, 22.967], [13.946, -9.511, 22.967], [20.418, -16.197, 22.967], [19.123, -13.581, 22.967], [17.829, -10.965, 22.967], [24.301, -17.65, 22.967], [23.006, -15.034, 22.967], [21.712, -12.418, 22.967], [26.89, -16.488, 22.967], [25.595, -13.872, 22.967]]}, "notes_on_the_results": {"known_limit": "The size of a negative barrier is unsure. Such a value says only that this method finds no barrier, with r²SCAN+rVV10's Fermi level above even HSE06's bulk conduction edge. Electrons can then enter the ceramic and bend its bands over 1 to 3 nm, so the value depends on the depth at which it's read, which here is the middle of a thin slab. On TiO₂ and titanates, and less so on NaTaO₃ and WO₃, a negative value may come more from the line-up than from bending, as it depends on which atoms place the edge. Which atoms place the edge correctly wasn't established."}, "run_times": ["search of a film's placings with PET-MAD (116 atoms): 54 s on 16 vCPUs (AMD EPYC).", "r²SCAN+rVV10 relaxation of a slab, 5 runs (44 to 116 atoms): 37 to 348 s each on 16 vCPUs (AMD EPYC).", "r²SCAN+rVV10 levels of a slab (116 atoms): 108 s on 16 vCPUs (AMD EPYC)."]}